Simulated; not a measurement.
{"formula": "Ag2ZnIn2", "space_group": "C2/c", "property": "orbital make-up of the electronic states", "method": {"name": "r²SCAN, with Löwdin's projections of the states", "program": "our DFT code", "known_error": "In our tests on 61 crystals, our DFT code and VASP agreed within 0.05 eV on a centre and 1 point on a share nine times in ten, but another choice of orbitals often changes a share by 10 to 60% of itself, and typically moves a centre by 0.1 eV, or by 0.3 for an early metal's d and 0.7 for a metal's p."}, "notes": ["Our DFT code projects the states on free atoms' orbitals, made orthogonal by Löwdin's method, and our own script averages over energy, so counts and shares are approximate.", "A shell's centre is the mean energy of the middle 80% of its filled states, over all its element's atoms, and its marks are the means around their 10% and 90% points. Its count includes its share of the bonds, so a formally empty shell has one too.", "In our tests against measurement (in arXiv:1505.05245 and arXiv:2007.11150), r²SCAN put the d states of Zn and Cd 1.6 to 3.2 eV too high.", "Energies are from the Fermi level, and states are counted down to −12 eV, or −17 for Zn 3d, In 5s and In 5p. A shell may have gaps between its marks, so its centre is a mean and needn't be a level. Weight in a distant band can pull a mark far out, and the centre too.", "Densities of states are of both spins, and are converged to about 5%, except beside narrow peaks and in dips. Those at the Fermi level are averaged over about 0.1 eV, so beside a steep edge they take in its tail.", "The rest of the states lies in shells that aren't named, such as most elements' outer s, or in no orbital, as between the atoms. Most metals' empty p shells aren't projected on, so their neighbours' counts and shares take in part of that weight.", "These states are calculated without spin–orbit coupling, which would split In 5p."], "caution": "The crystal's structure or ground state is in some doubt; see the notes after the results.", "values": {"filled_shells": {"Ag 4d": {"electrons_per_atom": 9.8, "centre_eV": -5.49, "lower_mark_eV": -6.5, "upper_mark_eV": -4.5}, "Zn 3d": {"electrons_per_atom": 10.0, "centre_eV": -7.91, "lower_mark_eV": -8.1, "upper_mark_eV": -7.4}, "In 5s": {"electrons_per_atom": 1.4, "centre_eV": -5.36, "lower_mark_eV": -8.6, "upper_mark_eV": -1.1}, "In 5p": {"electrons_per_atom": 2.4, "centre_eV": -3.52, "lower_mark_eV": -7.5, "upper_mark_eV": -0.7}}, "states_at_the_fermi_level_per_eV_per_atom": 0.3, "mean_states_per_eV_per_atom_in_ranges_from_the_fermi_level": {"−1.5 to 0 eV": 0.29, "−0.3 to 0 eV": 0.3, "0 to 0.3 eV": 0.32, "0 to 1.5 eV": 0.33}, "shares_at_the_fermi_level_percent": {"In 5p": 47, "In 5s": 20, "Ag 4d": 7, "the rest": 26}, "states_at_the_fermi_level_per_eV_per_atom_of_its_element": {"Ag 4d": 0.052, "Zn 3d": 0.006, "In 5s": 0.15, "In 5p": 0.35}}, "structure": {"cell": {"a": 9.884, "b": 5.572, "c": 7.391, "beta": 104.32}, "sites": [["Ag", "8f", 0.1198, 0.1273, 0.4729], ["Zn", "4e", 0, 0.7543, 0.25], ["In", "8f", 0.1582, 0.3716, 0.1382]], "relaxed_in": "r²SCAN", "starting_structure": "a calculated one from the Alexandria database"}, "ground_state": {"method": "r²SCAN", "program": "our DFT code", "energy_above_hull_meV_per_atom": 75, "magnetic_order": "none"}, "repeats": [{"of": "the analysis of the shells", "report": ["Our own script projected VASP's r²SCAN states of our DFT code's structure on free atoms' orbitals, made orthogonal by Löwdin's method, so counts and shares are approximate.", "Filled states per atom, of the shells that this analysis covers, with their centre, and in brackets their mean energies around the 10% and the 90% mark: Ag 4d, 9.8 electrons at −5.48 eV (−6.50 to −4.46); Zn 3d, 10.0 electrons at −7.92 eV (−8.07 to −7.41); In 5s, 1.4 electrons at −5.34 eV (−8.63 to −1.12); In 5p, 2.4 electrons at −3.54 eV (−7.58 to −0.66).", "Energies are from the Fermi level, and states are counted down to −12 eV, or −17 for Zn 3d, In 5s and In 5p. A shell may have gaps between its marks, and a little weight in a distant band can pull either one far out."]}, {"of": "the analysis of the Fermi level", "report": ["Our own script projected VASP's r²SCAN states of our DFT code's structure on free atoms' orbitals, made orthogonal by Löwdin's method, so counts and shares are approximate.", "States at the Fermi level, per eV and per atom of each element: Ag 4d 0.051, Zn 3d 0.005, In 5s 0.150 and In 5p 0.347. So the states there are 7% Ag 4d, 20% In 5s, 47% In 5p and 25% in other orbitals.", "All the states, of both spins, per eV and atom: 0.296 at the Fermi level. Below it they average 0.300 over 0.3 eV and 0.289 over 1.5 eV, and above it 0.324 and 0.327.", "Within 1.5 eV of the Fermi level, and averaged over about 0.1 eV, that density is highest (0.35) at the upper end of that range. It is lowest (0.25) at −1.30 eV."]}], "notes_on_the_results": {"notes": ["Within 1.5 eV of the Fermi level the density of states, per eV and atom and averaged over about 0.1 eV, is highest (0.35) at the upper end of that range. Within 1.5 eV of the Fermi level it is lowest (0.25) at −1.30 eV.", "The remaining notes are on the crystal's structure and ground state.", "Started from a learned potential's guess instead, DFT relaxes the crystal into another form, with space group C2/c and 19.82 Å³ per atom, which is 8 meV per atom lower, and which the energy above the hull doesn't count."]}, "run_times": {"this_property": ["Our DFT code, r²SCAN single point with density of states (10 atoms, 320 k-points, 1,764-point k-mesh for the density of states): 33 s on 16 vCPUs (AMD EPYC)."]}}